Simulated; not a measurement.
{"formula": "Sc5S2", "space_group": "C2/c", "property": "Bader charges", "method": {"name": "r²SCAN, with Bader's analysis of the density", "program": "our DFT code", "known_error": "In our tests on over 100 crystals, our DFT code's and VASP's mean charges of an element differed by 0.01 e in the median, and by about 0.3 e at most, in perchlorates, where our DFT code's match a calculation with all the electrons."}, "notes": ["A Bader charge is not an oxidation state: in a salt it's usually smaller, and in an alloy it also counts how the atoms share the space.", "Our own script averages the atoms' charges, and gives any maximum of the density on a bond between two like atoms of a non-metal or metalloid to those atoms.", "Electrons between the atoms, as in an electride, count as an atom's unless the density has a maximum there."], "caution": "Some of these results are doubtful; see the notes after them.", "values": {"mean_charges_e": {"Sc": null, "S": -1.89}, "mean_basin_volumes_Å3": {"Sc": 17.0, "S": 26.1}, "electrons_outside_the_atoms_per_formula_unit": null}, "structure": {"cell": {"a": 14.944, "b": 6.071, "c": 6.316, "beta": 97.83}, "sites": [["Sc", "4e", 0, 0.0966, 0.25], ["Sc", "8f", 0.0987, 0.4421, 0.9179], ["Sc", "8f", 0.2202, 0.1228, 0.2882], ["S", "8f", 0.1153, 0.1761, 0.5955]], "relaxed_in": "r²SCAN", "starting_structure": "a calculated one from the Alexandria database"}, "ground_state": {"method": "r²SCAN", "program": "our DFT code", "energy_above_hull_meV_per_atom": 95, "magnetic_order": "none"}, "notes_on_the_results": {"notes": ["The density has maxima away from the nuclei, whose 0.61 electrons per formula unit belong to no atom.", "Some are so faint that a small change of the density could remove them. Sc has +0.88 e with them and about +0.76 without, so its charge is not settled.", "The basins leave out 3% of the cell, where the density is under 0.001 electrons per bohr³ or belongs to no atom."]}, "run_times": {"this_property": ["Our DFT code, r²SCAN single point with Bader charges (14 atoms, 360 k-points): 34 s on 16 vCPUs (AMD EPYC)."]}}